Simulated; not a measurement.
{"material": "amorphous Nb₂O₅", "defect": "N in place of O", "method": "These results are calculated by density functional theory, in the hybrid HSE06 unless a key names another functional. The film is modelled by 6 periodic cells, with no surface, which were chosen from 8 for a low energy and a wide gap. First the learned potential PET-MAD-S 1.6 quenched them from the melt at about 60 K/ps, with springs to keep hot anions from pairing. r²SCAN then aged each by keeping whichever of over 100 local disturbances lowered it, and r²SCAN+rVV10 relaxed it to zero stress. Plain r²SCAN then relaxed its atoms once more. Each site is a random O atom of a cell. The film only relaxes about the defect, and isn't melted or annealed with it, so an impurity that was there during growth may be bonded otherwise. Our plane-wave PAW DFT code relaxed each charge at fixed volume and spin, first in r²SCAN (500 eV) from distorted starts and from the neighbouring charges' structures, and then in HSE06 (450 eV) from the best of those, at Γ. Spin–orbit coupling and zero-point motion are left out. Charged cells have Kumagai and Oba's correction, and vertical levels that of Gake et al., both in our own code, with the film's dielectric constants from perturbation theory in r²SCAN, at Γ in one to three of its cells.", "known_error": "In our tests, mostly on vacancies, H and main-group guests in oxides and nitrides, a site's thermodynamic level in HSE06 moved by 0.05 eV in VASP at the same structures (root mean square), by 0.2 in a cell four times as large, and by 0.2 with 60% more starts, which moved a mean of six sites by 0.1. Most hardly moved, and a few by 1 eV or more. Those starts moved HSE06's vertical levels by 0.4 eV, and formation energies in both HSE06 and r²SCAN by 0.2, apart from two sites in Si₃N₄. Where we compared them, HSE06's gaps of such cells lay from about 1.5 eV under measured ones (SiO₂ and AlN) to about 1 over (Nb₂O₅), so whether a level near an edge is in a real film's gap isn't settled.", "check_against_measurements": "In HSE06, eleven vertical levels in amorphous oxides were 0.9 eV from measured absorption, photoemission and detrapping energies (root mean square), which misses our bar of 0.6, though an absorption also has the attraction that these leave out. The error in a change was 1.2 eV, against 2.1 for predicting none. HSE06's thermodynamic levels in two silicate glasses failed against redox potentials in melts: under 80% of pairs were in order, and changes were worse than predicting none. A melt compensates each charge and these cells don't, and the errors follow the defect's charge, by about 1 eV for each unit.", "warnings": ["Some of these results are doubtful; see the notes after them."], "definitions": "A level is the Fermi level at which two relaxed charges are equal in energy, whatever barrier lies between them. A vertical level keeps the atoms of its first charge, and has no attraction between electron and hole. Each method's edges are its own highest filled and lowest empty levels of the same cell with nothing added. They can be tail states, and they and the film's own traps can lie on the miscoordinated atoms that a fast quench leaves. U is the level at which a charge gains an electron less that at which it loses one. It is given only at sites where every carrier is on or beside the defect, so its mean needn't be the difference of the mean levels. A carrier counts as spread if under about half of it lies in a sphere of 15 atoms' volume. So small a cell can't hold a shallow, hydrogen-like state. A state with no unpaired electron is spin-restricted. Each method has its own state of each charge, which is the lowest that it found, except that one with a spread carrier has to be 0.7 eV lower to count, and one with a carrier trapped elsewhere 0.5 eV. Charges that weren't tried can be lower, as the film itself can trap further carriers. A bond is any contact within 0.45 Å of the covalent radii's sum that no third atom bridges at over 80°. Formation energies have the Fermi level at the method's own valence edge, and exchange atoms with N₂ molecules and O₂ molecules. They leave out what the glass itself gained, where undoing the defect shows a gain. An atom's spin or share is that in its Voronoi cell.", "charges_tried": ["+1", "0", "−1"], "site": "4 of 6", "place_angstrom": [7.53, 4.72, 1.22], "bonds_of_the_O_that_was_there_in_r2scan": "Nb at 1.76, Nb at 2.42 Å", "the_host_cells_atoms_by_number_of_bonds_in_r2scan": {"Nb": {"5": 10, "6": 20}, "O": {"2": 56, "3": 18, "4": 1}}, "structure_before_relaxing_made_from_the_r2scan_host": {"lattice_angstrom": [[11.146, -0.055, -0.08], [-0.055, 11.798, -0.099], [-0.082, -0.099, 11.873]], "positions_angstrom": {"Nb1": [10.47, 2.58, 9.52], "Nb2": [3.68, 3.13, -0.03], "Nb3": [6.65, 0.6, 6.44], "Nb4": [0.26, 9.41, 7.47], "Nb5": [9.34, 5.57, 2.59], "Nb6": [10.39, 7.79, 9.98], "Nb7": [5.37, 7.51, 9.48], "Nb8": [9.34, 8.76, 0.7], "Nb9": [3.93, 10.33, 2.14], "Nb10": [6.55, 10.57, 11.23], "Nb11": [3.1, 10.38, 9.17], "Nb12": [10.72, 11.57, 2.55], "Nb13": [5.12, 1.11, 9.78], "Nb14": [1.64, 2.27, 4.47], "Nb15": [2.14, 8.48, 4.59], "Nb16": [8.11, 5.39, 8.42], "Nb17": [1.86, 1.75, 8.07], "Nb18": [5.87, 4.78, 1.79], "Nb19": [5.63, 8.73, 5.91], "Nb20": [1.47, 5.82, 3.43], "Nb21": [4.78, 4.15, 8.22], "Nb22": [3.64, 6.84, 0.79], "Nb23": [1.7, 0.52, 11.79], "Nb24": [6.46, 5.13, 5.18], "Nb25": [0.69, 5.01, 11.75], "Nb26": [6.64, 7.96, 3.22], "Nb27": [9.17, 11.28, 8.78], "Nb28": [8.69, 2.43, 3.81], "Nb29": [9.97, 0.53, 5.99], "Nb30": [5.19, 1.92, 3.35], "O31": [2.79, 11.34, 1.15], "O32": [0.78, 3.27, 8.57], "O33": [10.88, 1.05, 7.68], "O34": [3.73, 1.15, 11.25], "O35": [7.71, 8.61, 1.93], "O36": [5.5, 10.5, 0.78], "O37": [5.22, 9.15, 3.36], "O38": [7.05, 2.05, 2.93], "O39": [9.3, 6.78, 8.54], "O40": [10.98, 8.51, 11.62], "O41": [3.54, 8.6, 1.35], "O42": [7.61, 10.67, 9.28], "O43": [3.34, 0.56, 8.66], "O44": [4.88, 2.85, 1.57], "O45": [8.71, 8.02, 10.79], "O46": [10.67, 11.26, 4.52], "O47": [3.74, 8.68, 8.97], "O48": [4.46, 7.05, 11.06], "O49": [5.46, 6.65, 2.04], "O50": [0.68, 8.82, 5.71], "O51": [0.25, 0.19, 0.81], "O52": [9.5, 3.63, 2.65], "O53": [5.95, 8.1, 7.56], "O54": [1.2, 4.05, 4.24], "O55": [2.27, 4.12, 11.06], "O56": [5.87, 1.33, 8.02], "O57": [9.52, 0.96, 10.0], "O58": [4.6, 4.92, 0.31], "O59": [10.79, 3.33, 11.17], "O60": [5.64, 4.2, 3.63], "O61": [5.65, 6.83, 4.95], "O62": [2.4, 6.55, 4.9], "O63": [10.42, 2.09, 4.99], "O64": [6.57, 4.01, 8.55], "O65": [7.74, 6.12, 3.52], "O66": [3.76, 8.74, 5.72], "O67": [7.66, 5.62, 6.64], "O68": [9.22, 3.83, 8.86], "O69": [1.75, 1.43, 6.16], "O70": [8.4, 0.6, 7.42], "O71": [2.17, 2.29, 0.83], "O72": [9.35, 0.8, 2.59], "O73": [4.86, 10.95, 9.82], "O74": [3.19, 3.01, 7.8], "O75": [5.92, 10.69, 6.22], "O76": [4.64, 3.03, 10.05], "O77": [1.69, 10.52, 7.75], "O78": [6.51, 0.75, 10.94], "O79": [1.98, 6.66, 0.03], "O80": [2.07, 10.57, 10.63], "O81": [9.48, 6.91, 1.29], "O82": [2.92, 5.59, 2.27], "O83": [1.12, 1.07, 3.18], "O84": [2.67, 10.02, 3.59], "O85": [4.35, 5.82, 8.65], "O86": [4.84, 0.18, 3.02], "O87": [6.87, 6.36, 9.53], "O88": [1.31, 7.75, 3.05], "O89": [8.31, 10.37, 0.1], "O90": [0.3, 5.17, 1.65], "O91": [8.21, 0.77, 5.09], "O92": [1.15, 1.26, 10.05], "O93": [5.22, 4.37, 6.32], "O94": [7.29, 8.69, 4.86], "O95": [10.28, 9.82, 2.03], "O96": [6.2, 8.87, 10.42], "O97": [3.42, 2.43, 4.03], "O98": [10.58, 6.01, 3.82], "O99": [10.81, 5.98, 10.52], "O100": [10.35, 9.77, 9.21], "O101": [9.87, 10.46, 6.92], "O102": [5.71, 1.64, 5.25], "O103": [7.9, 3.68, 4.92], "O104": [0.57, 7.92, 8.5], "N105": [7.53, 4.72, 1.22]}}, "gap_in_hse06_ev": 4.3, "gap_in_r2scan_ev": 3.21, "levels": [{"charges": "+1/0", "above_valence_edge_in_hse06_ev": 3.12, "below_conduction_edge_in_hse06_ev": 1.18, "above_valence_edge_in_r2scan_ev": 2.2}, {"charges": "0/−1", "above_valence_edge_in_hse06_ev": 1.82, "below_conduction_edge_in_hse06_ev": 2.48, "above_valence_edge_in_r2scan_ev": 1.12}, {"charges": "+1/−1", "above_valence_edge_in_hse06_ev": 2.47, "below_conduction_edge_in_hse06_ev": 1.83, "above_valence_edge_in_r2scan_ev": 1.66}], "vertical_levels": [{"from_charge": "0", "to_charge": "+1", "above_valence_edge_in_hse06_ev": 0.5, "below_conduction_edge_in_hse06_ev": 3.8}, {"from_charge": "0", "to_charge": "−1", "above_valence_edge_in_hse06_ev": 3.2, "below_conduction_edge_in_hse06_ev": 1.1}, {"from_charge": "−1", "to_charge": "0", "above_valence_edge_in_hse06_ev": 0.44, "below_conduction_edge_in_hse06_ev": 3.86}], "u_by_charge_in_hse06_ev": {"0": -1.3}, "states_in_hse06": [{"charge": "+1", "unpaired_electrons": 0, "carriers": "on or beside the defect", "lowest_of_the_charges_tried_at_fermi_levels": "below 2.47 eV", "formation_energy_in_hse06_ev": 2.26, "formation_energy_in_r2scan_ev": 3.09, "correction_included_in_hse06_ev": 0.07, "bonds_of_the_added_N": "O at 1.32, Nb at 1.83 Å", "new_bonds_between_anions": ["O81–N105 at 1.32 Å"], "unpaired_electrons_tried_in_either_method": [0, 2], "starts": {"HSE06": 1, "r²SCAN": 16}, "largest_force_ev_per_angstrom": 0.027, "relaxed_positions_of_atoms_that_moved_over_0.15_angstrom": {"Nb1": [10.52, 2.78, 9.8], "Nb5": [9.09, 5.41, 2.21], "Nb8": [9.23, 8.89, 0.7], "Nb10": [6.48, 10.65, 11.08], "Nb14": [1.63, 2.46, 4.37], "Nb18": [5.98, 4.74, 1.96], "Nb20": [0.94, 6.04, 3.23], "Nb25": [0.95, 5.31, 11.84], "Nb26": [6.73, 7.76, 3.17], "Nb27": [9.35, 11.34, 8.76], "Nb28": [8.61, 2.37, 3.94], "O32": [0.59, 3.26, 8.54], "O33": [11.13, 0.74, 7.51], "O35": [8.33, 7.64, 1.91], "O36": [5.35, 10.57, 0.52], "O37": [5.7, 9.15, 2.75], "O39": [9.23, 6.75, 8.69], "O40": [10.82, 8.49, 11.76], "O42": [7.82, 10.79, 9.39], "O48": [4.79, 7.07, 11.23], "O49": [5.34, 6.62, 2.17], "O50": [0.85, 8.77, 5.74], "O52": [9.35, 3.68, 2.71], "O54": [1.08, 4.16, 3.91], "O55": [2.36, 4.13, 11.19], "O57": [9.67, 1.07, 9.94], "O58": [4.53, 4.92, 0.63], "O59": [11.0, 3.58, 11.34], "O60": [5.55, 4.04, 3.78], "O62": [2.31, 6.51, 4.59], "O65": [7.44, 5.71, 3.4], "O66": [3.92, 8.61, 5.63], "O68": [9.17, 3.9, 9.12], "O69": [1.81, 1.88, 6.14], "O71": [2.3, 2.24, 0.91], "O73": [4.9, 11.02, 9.65], "O74": [3.15, 3.11, 8.04], "O75": [6.04, 10.59, 6.26], "O77": [1.78, 10.33, 7.76], "O79": [2.26, 6.83, -0.48], "O81": [8.62, 5.09, 0.31], "O82": [2.21, 5.69, 1.71], "O84": [2.95, 9.87, 3.58], "O88": [1.1, 7.96, 3.06], "O89": [8.13, 10.34, 0.24], "O90": [-0.21, 5.74, 1.45], "O92": [1.17, 1.39, 10.13], "O93": [5.11, 4.49, 6.39], "O95": [10.11, 9.94, 2.05], "O96": [6.26, 8.97, 10.25], "O98": [10.28, 6.1, 3.64], "O99": [11.0, 6.11, 10.52], "O102": [5.68, 1.46, 5.23], "O103": [7.81, 3.57, 5.05], "O104": [0.4, 7.83, 8.44], "N105": [7.44, 4.88, 0.87]}}, {"charge": "0", "unpaired_electrons": 1, "carriers": "on or beside the defect", "formation_energy_in_hse06_ev": 5.38, "formation_energy_in_r2scan_ev": 5.29, "bonds_of_the_added_N": "Nb at 1.88, Nb at 2.34 Å", "atoms_with_most_spin": [{"atom": "N105", "spin": 0.86}], "unpaired_electrons_tried_in_either_method": [1], "starts": {"HSE06": 1, "r²SCAN": 17}, "largest_force_ev_per_angstrom": 0.036}, {"charge": "−1", "unpaired_electrons": 0, "lowest_of_the_charges_tried_at_fermi_levels": "above 2.47 eV", "formation_energy_in_hse06_ev": 7.2, "formation_energy_in_r2scan_ev": 6.42, "correction_included_in_hse06_ev": 0.02, "bonds_of_the_added_N": "Nb at 1.78, Nb at 2.02 Å", "unpaired_electrons_tried_in_either_method": [0, 2], "starts": {"HSE06": 1, "r²SCAN": 11}, "largest_force_ev_per_angstrom": 0.022, "relaxed_positions_of_atoms_that_moved_over_0.15_angstrom": {"Nb5": [9.05, 5.53, 2.41], "Nb20": [1.25, 5.86, 3.41], "O48": [4.61, 7.02, 11.15], "O62": [2.21, 6.57, 4.92], "O79": [2.09, 6.62, -0.11], "O82": [2.87, 5.79, 2.3], "O90": [0.46, 5.12, 1.53], "O98": [10.55, 5.9, 3.64]}}], "notes_on_the_results": {"warnings": ["A later check found that this learned potential's quench tends to leave Nb₂O₅ too open. We haven't tested how that affects the defects."]}}